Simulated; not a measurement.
{"material": "Ca₅Sb₃ on SiGe(001)", "family": "metallic compounds on silicon and germanium", "design": {"semiconductor": "SiGe", "face": "(001)", "contact": "Ca5Sb3"}, "name": "Ca₅Sb₃ on SiGe(001)", "semiconductor": "SiGe", "semiconductor_face": "(001)", "contact": "Ca5Sb3", "contact_structure": "relaxed from COD 4002403", "contact_space_group": "P6_3/mcm", "spin": "none, so any magnetic order is left out", "terminating_element": null, "segregated_element": null, "method": "Periodic cells of alternating semiconductor and contact, each with two interfaces and its own orientation of the contact, which takes the strain. The learned potential PET-MAD chose each cell's endings and arrangement. Our DFT code then relaxed all but the semiconductor's middle in r²SCAN (PAW, 480 eV). A barrier joins r²SCAN's Fermi level to the bulk's HSE06 band edges through the electrostatic potential in that middle, with spin–orbit coupling in the valence edge. It and the interface energy are means of the cell's two interfaces. The interface energy is against the bulk semiconductor and the strained contact, whose strain energy is the learned potential's, at the chemical potentials given, which are in the middle of any range that is left free, and against the pure element for any added atoms. That with no reservoir has each cell at the potentials that favour it least, of those that the two crystals allow. A relaxation has settled once its forces are under 0.12 eV/Å and the next step promises under 0.03 eV, or once they are under 0.35 eV/Å and two steps have gained under 0.03 eV.", "check_against_measurements": {"summary": "This method failed its comparison with measurements on such contacts. Against published barriers of 12 compound contacts on Si and Ge, half of them sputtered nitrides and most with one reading, it was 0.30 eV off (root mean square). The difference between two contacts was 0.36 eV off, which is worse than the 0.26 eV of predicting none, and had the right sign in only 7 of 18 pairs that differ by 0.2 eV or more. Three of the nitrides, including the worst miss, had an amorphous layer at the interface, which the calculation lacks, but it fails without them too. SiGe and interface energies are unchecked. So these values are this method's, and aren't known to be a real contact's.", "properties": {}}, "notes": ["with one cell, the barrier is that of the arrangement found, and another search could give a different one", "every interface is clean and at 0 K; the search lets the outer 3 to 4 Å of each crystal mix, which for a reactive metal can take up most or all of the contact, as that may be only 11 Å thick", "the search is short and can miss the lowest arrangement, and the barriers have no image lowering or band bending", "the k-mesh is shifted to leave out the zone's centre, so states at a band's very edge aren't sampled; a negative barrier means that the Fermi level lies in the band, and its size is rough", "VASP supplied the band edges' small steps from the k-mesh to the true extrema, and the spin–orbit shift", "SiGe is an ordered crystal, which stands for the alloy with equal parts"], "caution": "Some of these results are doubtful; see the notes after them.", "electron_barrier_eV": 0.21, "hole_barrier_eV": 0.82, "hse06_band_gap_eV": 1.03, "interface_energy_J_per_m2": 0.25, "interface_energy_with_no_reservoir_J_per_m2": 0.74, "values_are": "means over the cells", "cells_without_a_result": 0, "barrier_standard_error_eV": 0.14, "barrier_standard_error_is": "from the 0.14 eV by which such a contact's cells usually scatter", "chemical_potentials_against_the_elements_eV": {"Si": 0.01, "Ge": 0.01, "Ca": -0.93, "Sb": -1.56}, "cells": [{"contact_face": "(10-11)", "contact_strains_percent": [3.0, -5.9], "area_angstrom2": 92.2, "formula": "Ca36Ge54Sb18Si48", "electron_barrier_eV": 0.21, "hole_barrier_eV": 0.82, "interface_energy_J_per_m2": 0.25, "rough_electron_barriers_at_the_semiconductors_upper_and_lower_faces_from_the_field_in_its_middle_eV": [0.08, 0.35], "k_mesh": [4, 4, 1], "largest_force_eV_per_angstrom": 0.066, "relaxation_settled": true, "thickest_mixed_layer_angstrom": 0.0, "contact_atoms": 54, "contact_atoms_over_3.6_angstrom_from_the_semiconductors": 37, "structure_from_the_learned_potential": {"lattice_angstrom": [[3.921, 7.841, 0.0], [-7.841, 7.841, 0.0], [-1.402, -2.766, 42.139]], "species": ["Ca", "Ca", "Sb", "Ca", "Sb", "Sb", "Ca", "Ca", "Ca", "Ca", "Ca", "Ca", "Ge", "Ge", "Ge", "Ge", "Ge", "Ge", "Si", "Si", "Si", "Si", "Si", "Si", "Ge", "Ge", "Ge", "Ge", "Ge", "Ge", "Si", "Si", "Si", "Si", "Si", "Si", "Ge", "Ge", "Ge", "Ge", "Ge", "Ge", "Si", "Si", "Si", "Si", "Si", "Si", "Ge", "Ge", "Ge", "Ge", "Ge", "Ge", "Si", "Si", "Si", "Si", "Si", "Si", "Ge", "Ge", "Ge", "Ge", "Ge", "Ge", "Si", "Si", "Si", "Si", "Si", "Si", "Ge", "Ge", "Ge", "Ge", "Ge", "Ge", "Si", "Si", "Si", "Si", "Si", "Si", "Ge", "Ge", "Ge", "Ge", "Ge", "Ge", "Si", "Si", "Si", "Si", "Si", "Si", "Ge", "Ge", "Ge", "Ge", "Ge", "Ge", "Si", "Si", "Si", "Si", "Si", "Si", "Ge", "Ge", "Ge", "Ge", "Ge", "Ge", "Ca", "Ca", "Ca", "Ca", "Ca", "Ca", "Sb", "Sb", "Ca", "Sb", "Ca", "Ca", "Sb", "Ca", "Ca", "Sb", "Ca", "Sb", "Ca", "Ca", "Sb", "Ca", "Sb", "Ca", "Ca", "Sb", "Ca", "Ca", "Sb", "Ca", "Ca", "Sb", "Ca", "Sb", "Ca", "Ca", "Sb", "Ca", "Sb", "Ca", "Ca", "Sb"], "cartesian_positions_angstrom": [[-2.499, 9.036, -15.035], [-1.065, 1.145, -14.873], [-3.416, 6.341, -14.092], [0.04, 6.605, -13.966], [-4.452, 14.114, -13.812], [-0.056, 9.668, -13.0], [-2.174, 12.047, -12.226], [1.994, 4.041, -11.929], [-1.854, 4.032, -12.14], [-5.916, 7.692, -11.754], [-2.156, 7.777, -11.349], [2.055, 7.867, -11.291], [0.07, 2.072, -10.646], [-0.009, 5.875, -10.602], [-3.977, 9.935, -10.648], [-4.003, 5.472, -10.33], [-3.841, 13.636, -10.312], [-0.033, 10.531, -10.275], [-5.886, 9.844, -9.144], [-1.914, 5.795, -9.058], [-1.84, 2.077, -9.099], [1.936, 5.827, -9.054], [-2.082, 9.906, -9.09], [-1.973, 13.661, -8.864], [1.95, 7.869, -7.707], [-1.96, 7.854, -7.723], [-5.854, 7.898, -7.659], [1.943, 3.892, -7.638], [-1.911, 3.923, -7.566], [-2.0, 11.725, -7.508], [0.002, 0.013, -6.283], [0.032, 3.917, -6.21], [-0.006, 7.853, -6.289], [-3.909, 3.906, -6.223], [-3.904, 7.856, -6.268], [-3.971, 11.755, -6.208], [0.0, 1.96, -4.852], [0.0, 5.881, -4.852], [0.0, 9.802, -4.852], [-3.921, 5.881, -4.852], [-3.921, 9.802, -4.852], [-3.921, 13.722, -4.852], [-1.96, 13.722, -3.465], [-5.881, 9.802, -3.465], [1.96, 5.881, -3.465], [1.96, 9.802, -3.465], [-1.96, 5.881, -3.465], [-1.96, 9.802, -3.465], [-5.881, 7.841, -2.079], [1.96, 3.921, -2.079], [1.96, 7.841, -2.079], [-1.96, 3.921, -2.079], [-1.96, 7.841, -2.079], [-1.96, 11.762, -2.079], [-3.921, 3.921, -0.693], [-3.921, 7.841, -0.693], [-3.921, 11.762, -0.693], [0.0, 0.0, -0.693], [0.0, 3.921, -0.693], [0.0, 7.841, -0.693], [-3.921, 5.881, 0.693], [-3.921, 9.802, 0.693], [-3.921, 13.722, 0.693], [0.0, 1.96, 0.693], [0.0, 5.881, 0.693], [0.0, 9.802, 0.693], [1.96, 9.802, 2.079], [-1.96, 5.881, 2.079], [-1.96, 9.802, 2.079], [-5.881, 5.881, 2.079], [-5.881, 9.802, 2.079], [1.96, 5.881, 2.079], [-1.96, 3.921, 3.465], [-1.96, 7.841, 3.465], [-1.96, 11.762, 3.465], [-5.881, 7.841, 3.465], [1.96, 3.921, 3.465], [1.96, 7.841, 3.465], [0.0, 0.0, 4.852], [0.0, 3.921, 4.852], [0.0, 7.841, 4.852], [-3.921, 3.921, 4.852], [-3.921, 7.841, 4.852], [-3.921, 11.762, 4.852], [0.004, 1.959, 6.214], [-0.016, 5.881, 6.232], [-0.033, 9.817, 6.242], [-3.93, 5.88, 6.264], [-3.896, 9.794, 6.25], [-3.896, 13.709, 6.25], [-1.969, 2.049, 7.566], [1.954, 5.838, 7.584], [-5.877, 9.704, 7.592], [-1.962, 5.941, 7.653], [-1.955, 13.676, 7.7], [-1.961, 9.817, 7.709], [1.952, 7.889, 8.815], [-5.894, 11.656, 8.918], [-1.933, 3.989, 9.022], [-5.863, 7.8, 9.072], [-1.987, 7.862, 9.118], [-1.973, 11.744, 9.17], [3.809, 7.833, 10.29], [0.12, 7.82, 10.341], [0.064, 3.853, 10.395], [-4.085, 11.647, 10.462], [-3.821, 4.003, 10.541], [-3.946, 7.843, 10.584], [-4.503, 13.757, 11.676], [0.751, 9.751, 11.729], [0.583, 5.9, 11.712], [-0.345, 1.845, 11.848], [-4.091, 9.729, 12.098], [-3.862, 5.936, 12.113], [-2.095, 11.81, 12.667], [-1.63, 4.195, 12.953], [-6.206, 7.638, 12.934], [-1.668, 7.866, 12.923], [-5.872, 11.685, 13.468], [2.012, 7.424, 14.07], [0.075, 10.079, 14.49], [-3.429, 13.334, 15.272], [-3.977, 5.454, 15.384], [-0.408, 5.486, 15.55], [-2.776, 10.535, 16.115], [-1.564, 2.9, 16.678], [-3.726, 7.927, 17.217], [-0.304, 8.095, 17.297], [2.007, 5.303, 17.481], [2.98, 8.195, 18.096], [-2.345, 13.788, 18.246], [-0.423, 11.218, 18.232], [-2.708, 5.79, 19.251], [-6.074, 9.388, 18.917], [-4.481, 11.793, 19.955], [-2.489, 9.314, 19.96], [-0.218, 7.086, 20.509], [1.172, 9.936, 20.597], [3.248, 6.996, 20.973], [-5.065, 7.261, 21.044], [-2.167, 12.467, 22.099], [0.553, 4.465, 21.693], [-0.481, 1.811, 22.719], [-4.823, 9.933, 22.711], [-2.749, 7.006, 23.126], [-1.323, 9.847, 23.212], [0.95, 7.645, 23.723], [-4.954, 12.975, 23.849], [-7.186, 7.504, 24.744], [-2.85, 3.28, 24.662], [-1.096, 5.689, 25.403], [0.825, 3.05, 25.435], [-4.5, 8.695, 25.534], [-3.431, 11.542, 26.217], [-1.219, 8.75, 26.424], [2.304, 8.994, 26.686]]}, "structure_relaxed_in_r2scan": {"lattice_angstrom": [[3.921, 7.841, 0.0], [-7.841, 7.841, 0.0], [-1.536, -2.774, 42.005]], "species": ["Ca", "Ca", "Sb", "Ca", "Sb", "Sb", "Ca", "Ca", "Ca", "Ca", "Ca", "Ca", "Ge", "Ge", "Ge", "Ge", "Ge", "Ge", "Si", "Si", "Si", "Si", "Si", "Si", "Ge", "Ge", "Ge", "Ge", "Ge", "Ge", "Si", "Si", "Si", "Si", "Si", "Si", "Ge", "Ge", "Ge", "Ge", "Ge", "Ge", "Si", "Si", "Si", "Si", "Si", "Si", "Ge", "Ge", "Ge", "Ge", "Ge", "Ge", "Si", "Si", "Si", "Si", "Si", "Si", "Ge", "Ge", "Ge", "Ge", "Ge", "Ge", "Si", "Si", "Si", "Si", "Si", "Si", "Ge", "Ge", "Ge", "Ge", "Ge", "Ge", "Si", "Si", "Si", "Si", "Si", "Si", "Ge", "Ge", "Ge", "Ge", "Ge", "Ge", "Si", "Si", "Si", "Si", "Si", "Si", "Ge", "Ge", "Ge", "Ge", "Ge", "Ge", "Si", "Si", "Si", "Si", "Si", "Si", "Ge", "Ge", "Ge", "Ge", "Ge", "Ge", "Ca", "Ca", "Ca", "Ca", "Ca", "Ca", "Sb", "Sb", "Ca", "Sb", "Ca", "Ca", "Sb", "Ca", "Ca", "Sb", "Ca", "Sb", "Ca", "Ca", "Sb", "Ca", "Sb", "Ca", "Ca", "Sb", "Ca", "Ca", "Sb", "Ca", "Ca", "Sb", "Ca", "Sb", "Ca", "Ca", "Sb", "Ca", "Sb", "Ca", "Ca", "Sb"], "cartesian_positions_angstrom": [[-2.439, 8.941, -15.157], [-1.004, 1.148, -14.848], [-3.362, 6.328, -13.98], [0.085, 6.585, -13.916], [-4.402, 14.133, -13.75], [-0.024, 9.673, -12.97], [-2.191, 12.052, -12.356], [2.002, 4.055, -11.821], [-1.831, 4.036, -12.087], [-5.929, 7.683, -11.674], [-2.133, 7.804, -11.352], [2.083, 7.876, -11.254], [0.066, 2.093, -10.592], [-0.003, 5.943, -10.581], [-3.983, 9.868, -10.601], [-4.024, 5.468, -10.324], [-3.83, 13.557, -10.301], [-0.047, 10.522, -10.259], [-5.889, 9.839, -9.113], [-1.929, 5.803, -9.061], [-1.847, 2.08, -9.072], [1.951, 5.832, -9.043], [-2.097, 9.909, -9.063], [-1.983, 13.652, -8.845], [1.95, 7.868, -7.706], [-1.968, 7.854, -7.721], [-5.865, 7.888, -7.643], [1.94, 3.897, -7.629], [-1.92, 3.936, -7.569], [-1.995, 11.725, -7.492], [-0.006, 0.011, -6.275], [0.025, 3.915, -6.206], [-0.007, 7.852, -6.29], [-3.907, 3.905, -6.214], [-3.908, 7.856, -6.265], [-3.972, 11.755, -6.2], [0.0, 1.96, -4.852], [0.0, 5.881, -4.852], [0.0, 9.802, -4.852], [-3.921, 5.881, -4.852], [-3.921, 9.802, -4.852], [-3.921, 13.722, -4.852], [-1.96, 13.722, -3.465], [-5.881, 9.802, -3.465], [1.96, 5.881, -3.465], [1.96, 9.802, -3.465], [-1.96, 5.881, -3.465], [-1.96, 9.802, -3.465], [-5.881, 7.841, -2.079], [1.96, 3.921, -2.079], [1.96, 7.841, -2.079], [-1.96, 3.921, -2.079], [-1.96, 7.841, -2.079], [-1.96, 11.762, -2.079], [-3.921, 3.921, -0.693], [-3.921, 7.841, -0.693], [-3.921, 11.762, -0.693], [0.0, 0.0, -0.693], [0.0, 3.921, -0.693], [0.0, 7.841, -0.693], [-3.921, 5.881, 0.693], [-3.921, 9.802, 0.693], [-3.921, 13.722, 0.693], [0.0, 1.96, 0.693], [0.0, 5.881, 0.693], [0.0, 9.802, 0.693], [1.96, 9.802, 2.079], [-1.96, 5.881, 2.079], [-1.96, 9.802, 2.079], [-5.881, 5.881, 2.079], [-5.881, 9.802, 2.079], [1.96, 5.881, 2.079], [-1.96, 3.921, 3.465], [-1.96, 7.841, 3.465], [-1.96, 11.762, 3.465], [-5.881, 7.841, 3.465], [1.96, 3.921, 3.465], [1.96, 7.841, 3.465], [0.0, 0.0, 4.852], [0.0, 3.921, 4.852], [0.0, 7.841, 4.852], [-3.921, 3.921, 4.852], [-3.921, 7.841, 4.852], [-3.921, 11.762, 4.852], [0.01, 1.961, 6.215], [-0.006, 5.882, 6.235], [-0.03, 9.819, 6.242], [-3.923, 5.877, 6.264], [-3.891, 9.795, 6.248], [-3.896, 13.714, 6.246], [-1.963, 2.042, 7.568], [1.966, 5.86, 7.595], [-5.871, 9.727, 7.589], [-1.95, 5.93, 7.65], [-1.955, 13.694, 7.687], [-1.956, 9.814, 7.707], [1.968, 7.905, 8.853], [-5.872, 11.681, 8.924], [-1.918, 3.973, 9.026], [-5.859, 7.812, 9.06], [-1.97, 7.858, 9.109], [-1.972, 11.759, 9.156], [3.836, 7.867, 10.313], [0.124, 7.848, 10.362], [0.094, 3.875, 10.392], [-4.063, 11.662, 10.466], [-3.83, 3.984, 10.509], [-3.934, 7.845, 10.551], [-4.537, 13.781, 11.673], [0.734, 9.757, 11.76], [0.639, 5.913, 11.7], [-0.14, 1.892, 11.868], [-4.054, 9.728, 12.052], [-3.854, 5.926, 12.051], [-2.05, 11.778, 12.692], [-1.643, 4.148, 12.921], [-6.177, 7.629, 12.994], [-1.657, 7.814, 13.058], [-5.828, 11.693, 13.538], [2.024, 7.419, 14.264], [0.071, 10.086, 14.511], [-3.427, 13.3, 15.236], [-3.939, 5.399, 15.452], [-0.464, 5.56, 15.448], [-2.821, 10.554, 16.209], [-1.415, 2.977, 16.828], [-3.719, 7.897, 17.211], [-0.296, 8.109, 17.316], [1.818, 5.197, 17.6], [2.949, 8.07, 17.91], [-2.371, 13.768, 18.236], [-0.418, 11.223, 18.148], [-2.681, 5.751, 19.317], [-6.148, 9.451, 18.833], [-4.388, 11.782, 19.939], [-2.467, 9.322, 19.971], [-0.15, 7.155, 20.464], [1.285, 9.967, 20.462], [3.244, 6.97, 20.91], [-5.115, 7.319, 20.965], [-2.065, 12.502, 22.173], [0.467, 4.397, 21.433], [-0.469, 1.762, 22.671], [-4.83, 9.958, 22.67], [-2.888, 6.966, 23.149], [-1.43, 9.762, 23.167], [0.891, 7.616, 23.614], [-5.031, 12.972, 23.756], [-7.186, 7.462, 24.692], [-2.891, 3.305, 24.448], [-1.138, 5.678, 25.381], [0.777, 3.069, 25.336], [-4.538, 8.762, 25.575], [-3.42, 11.598, 26.078], [-1.271, 8.762, 26.327], [2.226, 8.989, 26.571]]}}], "notes_on_the_results": {"notes": ["at electron barriers under 0.13 eV the Fermi level is inside r²SCAN's own conduction band, whose electrons may hold the barrier up", "the search could add or remove atoms at the chemical potentials given, as if from a reservoir, and the interface energy includes what that gained; had the two crystals been their only source, with pure elements left over, the same cells would give 0.74 J/m², or less if those elements reacted in turn"]}, "run_times": ["structure search with the learned potential PET-MAD (156 atoms): 1,085 s on 16 vCPUs (AMD EPYC).", "r²SCAN relaxation in our DFT code (156 atoms): 305 s on 16 vCPUs (AMD EPYC).", "r²SCAN single point in our DFT code (156 atoms): 565 s on 60 vCPUs (Intel Xeon)."]}